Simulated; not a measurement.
{"formula": "Cs2NaNpF6", "space_group": "Fm-3m", "property": "effective masses", "method": {"name": "r²SCAN without spin–orbit coupling or phonons, as the bare bands' conductivity masses, averaged over each edge's carriers at 300 K", "program": "The DFT code and BoltzTraP2 26.3.1"}, "notes": ["The distance to the next band is the least at one k-point, among the states within 0.1 eV of the edge.", "The masses are averaged over magnetic domains.", "A density-of-states mass is that of one band with both spins which would hold as many carriers.", "The moments are held in their order, which a real crystal may have lost at 300 K. Another order, even of nearly the same energy, can halve or double a heavy mass.", "Values are capped at 50 mₑ. A heavier mass is only rough, and the interpolation's noise can make it far too light.", "In reality an actinide's 5f bands are much changed by spin–orbit coupling and by correlation, which are left out, so the figures for any edge that is made of them are only a rough guide.", "The remaining notes are on the crystal's structure and ground state.", "A partly filled 5f shell has several states in r²SCAN, and a calculation can end in one that is up to 0.1 eV per atom above the lowest, with another gap and another ranking of the magnetic orders.", "The ground state's moments on neptunium are the spins alone, without the orbital moments that spin–orbit coupling brings. The real moments on neptunium, and their order, may be quite different, or they may vanish.", "r²SCAN puts the filled 5f levels of neptunium too high and the empty ones too low, so the real gap may be much wider than r²SCAN's, as it was by 1.5 to 2 eV in our tests of three dioxides.", "With spin–orbit coupling a gap in r²SCAN is usually too narrow, so it needn't be nearer the real one than the gap without.", "r²SCAN can choose the wrong magnetic order, or give one to a crystal that really has none."], "caution": "Some of these results are doubtful; see the notes after them.", "structure": {"cell": {"a": 9.226}, "sites": [["Cs", "8c", 0.25, 0.25, 0.25], ["Na", "4a", 0, 0, 0], ["Np", "4b", 0.5, 0.5, 0.5], ["F", "24e", 0.2501, 0, 0]], "relaxed_in": "r²SCAN", "starting_structure": "a calculated one from the Alexandria database"}, "values": {"electron_mass_mₑ": "over 50", "electron_density_of_states_mass_mₑ": 42, "effective_density_of_conduction_states_at_300_K_per_cm3": 6.7e+21, "conduction_bottom_at": "L", "distance_to_the_next_conduction_band_of_its_spin_eV": 0.0, "distance_to_the_conduction_bottom_of_the_other_spin_eV": 0.21, "hole_mass_mₑ": "over 50", "hole_density_of_states_mass_mₑ": 34, "effective_density_of_valence_states_at_300_K_per_cm3": 5e+21, "valence_top_at": "L", "distance_to_the_next_valence_band_of_its_spin_eV": 0.0, "distance_to_the_valence_top_of_the_other_spin_eV": "over 3"}, "ground_state": {"method": "r²SCAN", "program": "dft", "energy_above_hull_meV_per_atom": 16, "magnetic_order": "ferromagnetic", "kind_of_order_is_decided_in_this_method": false}, "notes_on_the_results": {"notes": ["The conduction band comes within 0.02 eV of its bottom at L too.", "Electrons, whose edge lies at L: 400 mₑ in all directions. Their band comes within 0.02 eV of that edge at L, where the gap counts as direct. Their density-of-states mass, that of one band with both spins which would hold as many carriers as all their valleys do, is 41.5 mₑ. At the edge's own wavevector, the next band of its spin lies 0.03 eV higher. Among the states within 0.1 eV of the edge, that vertical distance falls to zero. The other spin's edge lies about 0.21 eV higher.", "Holes, whose edge lies at L: 100 mₑ in all directions. Their density-of-states mass, that of one band with both spins which would hold as many carriers as all their valleys do, is 34.2 mₑ. Two bands of one spin meet at the edge, to within 5 meV. The other spin's edge lies about 5.42 eV lower.", "HSE06 puts the conduction bottom at Γ, so the electrons' masses may differ from these.", "HSE06 puts the valence top at X, so the holes' masses may differ from these.", "The remaining notes are on the crystal's structure and ground state.", "The magnetic order is undecided, since the lowest states are too close to rank with confidence.", "A distortion to a lower symmetry strains the crystal by up to 1.3% and shifts atoms by up to 0.05 Å, which is averaged out in the structure that is given."], "on_the_method": {"known_error": "We have no test on magnets or on bands as narrow as its electrons' and holes', whose masses depend strongly on the functional, and whose real carriers often hop as small polarons."}}, "run_times": {"this_property": ["r²SCAN single point with band energies, 5 runs (10 atoms, 6×6×6 k-mesh, spin-polarised): from 45 s (bands at 44 k-points) to 77 s (bands at 320 k-points) on 16 vCPUs (AMD EPYC), summing to 4.7 min.", "r²SCAN single point with band energies (10 atoms, 6×6×6 k-mesh, bands at 1 k-point, spin-polarised): 2.3 min on 4 vCPUs (AMD EPYC).", "BoltzTraP2, band interpolation and Boltzmann transport (10 atoms, 9 bands, 113 irreducible k-points): 9 s on 4 vCPUs (Intel Xeon).", "Together these used 85 vCPU-minutes."]}}